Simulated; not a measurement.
{"formula": "LiNdGeO4", "space_group": "Pbcn", "property": "dielectric response", "method": {"name": "r²SCAN perturbation theory, at 0 K", "program": "our DFT code", "known_error": "In our tests against measurements, in r²SCAN, electronic permittivities of main-group and closed-shell compounds were typically 4% too high (65 crystals), and static ones under 20 were 4% off (85, mostly measured at room temperature); in oxides with 4f in the core, three electronic ones were within 7% and four static ones under 30 were 1 to 22% off."}, "notes": ["The indices and the reflectance, at normal incidence, hold well below the gap and above the vibrations, and the polarisability is by Clausius and Mossotti's relation. A single permittivity is a mean over directions, and the single index and the reflectance follow from the mean electronic permittivity. The principal indices are listed lowest first, and the birefringence is their spread.", "Tensors have x along a and y in the plane of a and b, and a Born tensor is that of the atom at its site's listed position, with a row for each direction of the field. An element's sites are numbered in the structure's order.", "The listed frequencies are harmonic, at Γ and transverse, with each degenerate set given once. Stability away from Γ wasn't calculated.", "The remaining notes are on the crystal's structure and ground state.", "Nd is calculated as trivalent, with its 4f electrons held in the core, so their moment and levels are left out. Its PAW file is pslibrary's, regenerated with an added f projector that was set by agreement with VASP.", "The gap in r²SCAN is usually too narrow, but the 4f levels that are left out, above all Pr's and Tb's, can really lie inside a wide gap, and make the real one narrower still."], "values": {"static_permittivity": 13.5, "electronic_permittivity": 3.69, "ionic_permittivity": 9.78, "refractive_index": 1.92, "principal_refractive_indices": [1.917, 1.919, 1.928], "birefringence": 0.012, "reflectance_below_the_gap": 0.099, "electronic_polarisability_Å3_per_formula_unit": 9.31, "static_permittivity_tensor": [[13.4, 0, 0], [0, 13.5, 0], [0, 0, 13.5]], "electronic_permittivity_tensor": [[3.68, 0, 0], [0, 3.72, 0], [0, 0, 3.67]], "born_charges_e": [{"site": "Li", "mean": 1.05, "tensor": [[1.09, 0, -0.08], [0, 0.98, 0], [0.09, 0, 1.09]]}, {"site": "Nd", "mean": 4.0, "tensor": [[3.79, 0, 0.01], [0, 4.13, 0], [0.02, 0, 4.08]]}, {"site": "Ge", "mean": 3.43, "tensor": [[3.68, 0, 0.22], [0, 3.28, 0], [0.16, 0, 3.34]]}, {"site": "O1", "mean": -2.06, "tensor": [[-1.97, -0.1, 0.5], [-0.04, -2.14, -0.04], [0.47, -0.02, -2.07]]}, {"site": "O2", "mean": -2.18, "tensor": [[-2.31, -0.34, 0.51], [-0.44, -2.06, -0.03], [0.51, -0.15, -2.18]]}], "infrared_active_frequencies_cm-1": [77, 83, 127, 155, 179, 187, 190, 214, 217, 220, 257, 281, 337, 348, 369, 379, 379, 379, 449, 451, 453, 479, 492, 515, 667, 671, 685, 732, 733, 759], "permittivity_that_each_adds": [0.27, 0.01, 0.92, 1.6, 0.4, 0.05, 1.39, 0.91, 0.75, 0.02, 0.02, 0.13, 0.01, 0.12, 0.79, 0.76, 0.1, 0.01, 0.2, 0.2, 0.36, 0.03, 0.11, 0.0, 0.15, 0.03, 0.14, 0.08, 0.25, 0.01], "other_optical_frequencies_cm-1": [84, 96, 114, 123, 131, 133, 148, 157, 168, 168, 178, 183, 186, 223, 225, 247, 259, 261, 270, 322, 322, 325, 332, 336, 347, 357, 373, 379, 380, 384, 399, 400, 403, 432, 439, 453, 453, 485, 489, 519, 525, 666, 672, 690, 702, 728, 762, 763, 764, 768, 770], "highest_polar_longitudinal_frequency_cm-1": 836}, "structure": {"cell": {"a": 5.105, "b": 11.95, "c": 5.403}, "sites": [["Li", "4c", 0, 0.2334, 0.25], ["Nd", "4c", 0, 0.887, 0.25], ["Ge", "4c", 0, 0.611, 0.25], ["O", "8d", 0.1755, 0.2973, 0.5473], ["O", "8d", 0.2506, 0.0431, 0.4136]], "relaxed_in": "r²SCAN", "starting_structure": "a measured one from the Crystallography Open Database"}, "ground_state": {"method": "r²SCAN", "program": "our DFT code", "energy_above_hull_meV_per_atom": 0, "magnetic_order_without_4f_moments": "none"}, "notes_on_the_results": {"notes": ["Of the 9.78 that the ions add to the mean permittivity, 1.60 comes from the vibration at 155 cm⁻¹ (kinetic energy 56% O and 38% Nd), 1.39 from that at 190 cm⁻¹ (48% Nd, 28% Ge and 24% O) and 0.92 from that at 127 cm⁻¹ (85% O). The lowest vibration that adds 0.1 or more is at 77 cm⁻¹ (61% Nd, 24% O and 14% Ge), and adds 0.27. The polar vibrations' mean frequency, weighted by what each adds and taken over inverse squares, is 187 cm⁻¹.", "The lowest optical vibration's kinetic energy is 61% Nd, 24% O and 14% Ge, and the highest one's 99% O.", "The structure's symmetry forbids piezoelectricity."]}, "run_times": {"this_property": ["Our DFT code, r²SCAN DFPT Γ-point phonons, permittivity and Born charges with their ground state (28 atoms, 36 k-points, 144-point k-mesh for the field's response in a reduced basis): 1.7 min on one H100 GPU."]}}